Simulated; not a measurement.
{"material": "Si₀.₀₆₂₅Ge₀.₉₃₇₅/Si₀.₈₇₅Sn₀.₁₂₅ on Si₀.₀₆₂₅Ge₀.₉₃₇₅(001)", "family": "junctions of silicon, germanium and tin", "design": {"substrate": "Si0.0625Ge0.9375", "face": "001", "first": "Si0.0625Ge0.9375", "second": "Si0.875Sn0.125"}, "junction": "Si₀.₀₆₂₅Ge₀.₉₃₇₅/Si₀.₈₇₅Sn₀.₁₂₅ on Si₀.₀₆₂₅Ge₀.₉₃₇₅(001)", "substrate": "Si0.0625Ge0.9375", "face": "001", "method": "VASP. Each layer is strained to the substrate's lattice and relaxed in r²SCAN+rVV10. Its band edges are HSE06's, plus the shift that spin–orbit coupling gives the valence edge in r²SCAN. A superlattice of the two, relaxed in r²SCAN, lines them up. An alloy's conduction edge is the centre of its lowest unfolded valley. Its valence edge comes from the centre of its cell's three top levels, split again by the standard three-band formula, with its parents' calculated splitting under this strain and the cell's own strength of spin–orbit coupling.", "check_against_measurements": {"summary": "Against 19 measured junctions on (001), the barrier for holes missed by 0.10 eV on average, which passed narrowly. Most were measured by only one laboratory each, 17 have pure silicon as one side, and only three differ in tin, by up to 10%. The four barriers for electrons all join silicon to alloys with at most 35% germanium, so those in germanium-rich or tin alloys are unchecked, as are junctions of germanium with its tin alloys, the (110) face and the gaps.", "properties": {"barrier for holes": {"bar": "met", "least_change_taken_as_resolved": "0.2 eV"}, "barrier for electrons": {"bar": "missed, with only four measured junctions against the six needed, though those were 0.05 eV off on average", "least_change_taken_as_resolved": "0.2 eV"}}}, "limits": "The atoms are at rest and the interfaces abrupt. Each layer is taken as coherent and uniform, whether or not it could be grown so. This method's gaps are mostly too small, by up to about 0.3 eV in cubic III–V compounds, 0.5 in cubic II–VI ones and 0.9 in ZnO, so it can close a narrow gap that is really open. Against the centre of the top levels in cells of 256 atoms, in r²SCAN without spin–orbit coupling, an alloy's valence edge was mostly within 0.04 eV, but up to 0.12 too low in alloys of very unlike anions, whose highest, partly localised level lay up to 0.18 above it. The small cell also mixes the valleys, so the conduction edge can lie 0.3 eV above the cell's lowest level, and is then uncertain by about 0.1.", "definition": "A barrier is the step in energy that a carrier meets in passing from the first layer into the second, as the mean of the superlattice's two interfaces. For electrons it is the second layer's conduction edge less the first's, and for holes the first layer's valence edge less the second's.", "barriers_eV": {"HSE06": {"electrons": -0.481, "holes": 0.306}, "HSE06 with spin–orbit coupling": {"electrons": -0.481, "holes": 0.366}}, "alignment_as_calculated": "of type II, with electrons in the second layer and holes in the first, whose edges lie 0.30 eV apart", "first_layer": {"material": "Si0.0625Ge0.9375", "cell": "one special quasirandom structure of 32 atoms", "unstrained_a_by_Vegards_law_A": 5.637, "mean_strain_in_plane_percent": 0.0, "strain_along_growth_axis_percent": -0.01, "mean_tensile_stress_in_plane_GPa": 0.0, "mean_bond_lengths_A": {"Ge–Ge": 2.446, "Si–Ge": 2.407}, "band_gap_eV": {"HSE06": 0.874, "HSE06 with spin–orbit coupling": 0.783}, "HSE06_valleys_above_conduction_edge_eV": {"L": [0.0, 0.0, 0.0, 0.0], "Δ": [0.17, 0.17, 0.16], "Γ": [0.21], "X": [0.35, 0.32, 0.31]}, "splitting_of_top_two_valence_bands_from_its_parents_under_this_strain_eV": 0.0, "small_cells_own_highest_level_above_the_valence_edge_eV": 0.001, "structure_before_relaxing": {"cell_A": [[7.972, 0.0, 0.0], [0.0, 7.972, 0.0], [0.0, 0.0, 11.274]], "symbols": ["Ge", "Si", "Ge", "Ge", "Ge", "Ge", "Ge", "Ge", "Ge", "Ge", "Ge", "Ge", "Ge", "Ge", "Ge", "Ge", "Ge", "Ge", "Ge", "Ge", "Ge", "Ge", "Ge", "Si", "Ge", "Ge", "Ge", "Ge", "Ge", "Ge", "Ge", "Ge"], "positions_A": [[0.0, 0.0, 0.705], [1.993, 0.0, 2.114], [1.993, 1.993, 3.523], [0.0, 1.993, 4.932], [0.0, 0.0, 6.342], [1.993, 0.0, 7.751], [1.993, 1.993, 9.16], [0.0, 1.993, 10.569], [0.0, 3.986, 0.705], [1.993, 3.986, 2.114], [1.993, 5.979, 3.523], [0.0, 5.979, 4.932], [0.0, 3.986, 6.342], [1.993, 3.986, 7.751], [1.993, 5.979, 9.16], [0.0, 5.979, 10.569], [3.986, 0.0, 0.705], [5.979, 0.0, 2.114], [5.979, 1.993, 3.523], [3.986, 1.993, 4.932], [3.986, 0.0, 6.342], [5.979, 0.0, 7.751], [5.979, 1.993, 9.16], [3.986, 1.993, 10.569], [3.986, 3.986, 0.705], [5.979, 3.986, 2.114], [5.979, 5.979, 3.523], [3.986, 5.979, 4.932], [3.986, 3.986, 6.342], [5.979, 3.986, 7.751], [5.979, 5.979, 9.16], [3.986, 5.979, 10.569]]}, "structure_after_relaxing": {"cell_A": [[7.972, 0.0, 0.0], [0.0, 7.972, 0.0], [0.0, 0.0, 11.273]], "symbols": ["Ge", "Si", "Ge", "Ge", "Ge", "Ge", "Ge", "Ge", "Ge", "Ge", "Ge", "Ge", "Ge", "Ge", "Ge", "Ge", "Ge", "Ge", "Ge", "Ge", "Ge", "Ge", "Ge", "Si", "Ge", "Ge", "Ge", "Ge", "Ge", "Ge", "Ge", "Ge"], "positions_A": [[0.027, 0.001, 0.728], [1.997, 0.004, 2.106], [1.993, 1.965, 3.499], [0.005, 1.989, 4.925], [0.0, 0.005, 6.347], [1.997, 0.005, 7.757], [2.021, 1.993, 9.183], [0.004, 1.988, 10.575], [0.0, 3.986, 0.704], [1.998, 3.982, 2.107], [1.998, 6.007, 3.492], [0.005, 5.983, 4.925], [0.004, 3.981, 6.341], [1.997, 3.981, 7.757], [1.993, 5.979, 9.159], [0.004, 5.984, 10.575], [3.958, 0.028, 0.704], [5.974, 0.004, 2.107], [5.979, 1.992, 3.522], [3.981, 1.989, 4.925], [3.986, 0.0, 6.341], [5.975, 0.005, 7.757], [5.951, 1.988, 9.189], [3.982, 1.988, 10.575], [3.985, 3.959, 0.681], [5.974, 3.982, 2.107], [5.975, 5.98, 3.517], [3.981, 5.983, 4.925], [3.981, 3.986, 6.335], [5.975, 3.981, 7.757], [5.978, 5.983, 9.165], [3.982, 5.984, 10.574]]}}, "second_layer": {"material": "Si0.875Sn0.125", "cell": "one special quasirandom structure of 32 atoms", "unstrained_a_by_Vegards_law_A": 5.569, "mean_strain_in_plane_percent": 1.22, "strain_along_growth_axis_percent": -1.07, "mean_tensile_stress_in_plane_GPa": 2.0, "mean_bond_lengths_A": {"Si–Si": 2.385, "Si–Sn": 2.547, "Sn–Sn": 2.702}, "band_gap_eV": {"HSE06": 0.699, "HSE06 with spin–orbit coupling": 0.667}, "HSE06_valleys_above_conduction_edge_eV": {"Δ": [0.26, 0.26, 0.0], "X": [0.31, 0.34, 0.09], "L": [0.85, 0.83, 0.86, 0.84], "Γ": [1.88]}, "splitting_of_top_two_valence_bands_from_its_parents_under_this_strain_eV": 0.123, "small_cells_own_highest_level_above_the_valence_edge_eV": -0.021, "structure_before_relaxing": {"cell_A": [[7.972, 0.0, 0.0], [0.0, 7.972, 0.0], [0.0, 0.0, 11.012]], "symbols": ["Si", "Si", "Si", "Si", "Si", "Si", "Si", "Si", "Si", "Si", "Si", "Si", "Si", "Si", "Si", "Si", "Si", "Si", "Si", "Sn", "Si", "Sn", "Si", "Sn", "Si", "Si", "Si", "Si", "Si", "Si", "Sn", "Si"], "positions_A": [[0.0, 0.0, 0.688], [1.993, 0.0, 2.065], [1.993, 1.993, 3.441], [0.0, 1.993, 4.818], [0.0, 0.0, 6.194], [1.993, 0.0, 7.571], [1.993, 1.993, 8.947], [0.0, 1.993, 10.323], [0.0, 3.986, 0.688], [1.993, 3.986, 2.065], [1.993, 5.979, 3.441], [0.0, 5.979, 4.818], [0.0, 3.986, 6.194], [1.993, 3.986, 7.571], [1.993, 5.979, 8.947], [0.0, 5.979, 10.323], [3.986, 0.0, 0.688], [5.979, 0.0, 2.065], [5.979, 1.993, 3.441], [3.986, 1.993, 4.818], [3.986, 0.0, 6.194], [5.979, 0.0, 7.571], [5.979, 1.993, 8.947], [3.986, 1.993, 10.323], [3.986, 3.986, 0.688], [5.979, 3.986, 2.065], [5.979, 5.979, 3.441], [3.986, 5.979, 4.818], [3.986, 3.986, 6.194], [5.979, 3.986, 7.571], [5.979, 5.979, 8.947], [3.986, 5.979, 10.323]]}, "structure_after_relaxing": {"cell_A": [[7.972, 0.0, 0.0], [0.0, 7.972, 0.0], [0.0, 0.0, 11.019]], "symbols": ["Si", "Si", "Si", "Si", "Si", "Si", "Si", "Si", "Si", "Si", "Si", "Si", "Si", "Si", "Si", "Si", "Si", "Si", "Si", "Sn", "Si", "Sn", "Si", "Sn", "Si", "Si", "Si", "Si", "Si", "Si", "Sn", "Si"], "positions_A": [[0.022, 0.0, 0.689], [1.957, -0.016, 2.093], [1.878, 2.007, 3.323], [0.04, 2.007, 4.759], [0.131, -0.009, 6.043], [1.942, -0.039, 7.57], [1.882, 1.992, 8.851], [0.029, 2.021, 10.342], [0.043, 3.998, 0.713], [1.958, 3.998, 2.093], [1.971, 5.954, 3.444], [0.022, 5.961, 4.787], [0.025, 3.993, 6.14], [1.958, 4.018, 7.577], [1.962, 5.974, 8.988], [0.131, 5.971, 10.455], [3.966, -0.088, 0.814], [6.017, -0.037, 2.067], [6.096, 1.989, 3.349], [3.953, 2.003, 4.77], [3.84, -0.115, 6.176], [6.011, 0.068, 7.477], [6.105, 2.12, 8.941], [3.972, 2.013, 10.346], [3.951, 4.079, 0.839], [6.018, 4.021, 2.071], [6.002, 5.978, 3.471], [3.963, 5.95, 4.802], [3.971, 4.076, 6.27], [6.022, 3.932, 7.478], [5.984, 5.877, 9.095], [3.839, 5.967, 10.469]]}}, "superlattice_before_relaxing": {"cell_A": [[7.972, 0.0, 0.0], [0.0, 7.972, 0.0], [0.0, 0.0, 33.437]], "symbols": ["Ge", "Si", "Ge", "Ge", "Ge", "Ge", "Ge", "Ge", "Ge", "Ge", "Ge", "Ge", "Ge", "Ge", "Ge", "Ge", "Ge", "Ge", "Ge", "Ge", "Ge", "Ge", "Ge", "Si", "Ge", "Ge", "Ge", "Ge", "Ge", "Ge", "Ge", "Ge", "Ge", "Si", "Ge", "Ge", "Ge", "Ge", "Ge", "Ge", "Ge", "Ge", "Ge", "Ge", "Ge", "Ge", "Ge", "Ge", "Si", "Si", "Si", "Si", "Si", "Si", "Si", "Si", "Si", "Si", "Si", "Si", "Si", "Si", "Si", "Si", "Si", "Si", "Si", "Sn", "Si", "Sn", "Si", "Sn", "Si", "Si", "Si", "Si", "Si", "Si", "Sn", "Si", "Si", "Si", "Si", "Si", "Si", "Si", "Si", "Si", "Si", "Si", "Si", "Sn", "Si", "Si", "Si", "Si"], "positions_A": [[0.027, 0.001, 0.728], [1.997, 0.004, 2.106], [1.993, 1.965, 3.499], [0.005, 1.989, 4.925], [0.0, 0.005, 6.347], [1.997, 0.005, 7.757], [2.021, 1.993, 9.183], [0.004, 1.988, 10.575], [0.0, 3.986, 0.704], [1.998, 3.982, 2.107], [1.998, 6.007, 3.492], [0.005, 5.983, 4.925], [0.004, 3.981, 6.341], [1.997, 3.981, 7.757], [1.993, 5.979, 9.159], [0.004, 5.984, 10.575], [3.958, 0.028, 0.704], [5.974, 0.004, 2.107], [5.979, 1.992, 3.522], [3.981, 1.989, 4.925], [3.986, 0.0, 6.341], [5.975, 0.005, 7.757], [5.951, 1.988, 9.189], [3.982, 1.988, 10.575], [3.985, 3.959, 0.681], [5.974, 3.982, 2.107], [5.975, 5.98, 3.517], [3.981, 5.983, 4.925], [3.981, 3.986, 6.335], [5.975, 3.981, 7.757], [5.978, 5.983, 9.165], [3.982, 5.984, 10.574], [0.027, 0.001, 12.0], [1.997, 0.004, 13.379], [1.993, 1.965, 14.771], [0.005, 1.989, 16.198], [0.0, 3.986, 11.977], [1.998, 3.982, 13.38], [1.998, 6.007, 14.765], [0.005, 5.983, 16.198], [3.958, 0.028, 11.977], [5.974, 0.004, 13.38], [5.979, 1.992, 14.795], [3.981, 1.989, 16.197], [3.985, 3.959, 11.954], [5.974, 3.982, 13.379], [5.975, 5.98, 14.789], [3.981, 5.983, 16.198], [0.022, 0.0, 17.598], [1.957, 7.955, 19.002], [1.878, 2.007, 20.232], [0.04, 2.007, 21.668], [0.131, 7.963, 22.952], [1.942, 7.933, 24.479], [1.882, 1.992, 25.76], [0.029, 2.021, 27.251], [0.043, 3.998, 17.622], [1.958, 3.998, 19.002], [1.971, 5.954, 20.353], [0.022, 5.961, 21.696], [0.025, 3.993, 23.048], [1.958, 4.018, 24.486], [1.962, 5.974, 25.897], [0.131, 5.971, 27.364], [3.966, 7.884, 17.723], [6.017, 7.934, 18.976], [6.096, 1.989, 20.258], [3.953, 2.003, 21.679], [3.84, 7.857, 23.085], [6.011, 0.068, 24.386], [6.105, 2.12, 25.85], [3.972, 2.013, 27.255], [3.951, 4.079, 17.748], [6.018, 4.021, 18.98], [6.002, 5.978, 20.38], [3.963, 5.95, 21.711], [3.971, 4.076, 23.178], [6.022, 3.932, 24.387], [5.984, 5.877, 26.004], [3.839, 5.967, 27.378], [0.022, 0.0, 28.617], [1.957, 7.955, 30.021], [1.878, 2.007, 31.251], [0.04, 2.007, 32.687], [0.043, 3.998, 28.641], [1.958, 3.998, 30.021], [1.971, 5.954, 31.372], [0.022, 5.961, 32.715], [3.966, 7.884, 28.742], [6.017, 7.934, 29.995], [6.096, 1.989, 31.277], [3.953, 2.003, 32.698], [3.951, 4.079, 28.767], [6.018, 4.021, 29.999], [6.002, 5.978, 31.399], [3.963, 5.95, 32.73]]}, "superlattice_after_relaxing": {"cell_A": [[7.972, 0.0, 0.0], [0.0, 7.972, 0.0], [0.0, 0.0, 33.437]], "symbols": ["Ge", "Si", "Ge", "Ge", "Ge", "Ge", "Ge", "Ge", "Ge", "Ge", "Ge", "Ge", "Ge", "Ge", "Ge", "Ge", "Ge", "Ge", "Ge", "Ge", "Ge", "Ge", "Ge", "Si", "Ge", "Ge", "Ge", "Ge", "Ge", "Ge", "Ge", "Ge", "Ge", "Si", "Ge", "Ge", "Ge", "Ge", "Ge", "Ge", "Ge", "Ge", "Ge", "Ge", "Ge", "Ge", "Ge", "Ge", "Si", "Si", "Si", "Si", "Si", "Si", "Si", "Si", "Si", "Si", "Si", "Si", "Si", "Si", "Si", "Si", "Si", "Si", "Si", "Sn", "Si", "Sn", "Si", "Sn", "Si", "Si", "Si", "Si", "Si", "Si", "Sn", "Si", "Si", "Si", "Si", "Si", "Si", "Si", "Si", "Si", "Si", "Si", "Si", "Sn", "Si", "Si", "Si", "Si"], "positions_A": [[0.015, 0.007, 0.657], [1.97, -0.02, 2.09], [1.995, 1.969, 3.46], [0.006, 1.991, 4.906], [0.001, 0.024, 6.371], [2.002, 0.011, 7.779], [2.025, 1.993, 9.215], [0.006, 1.987, 10.613], [-0.01, 3.987, 0.619], [1.969, 4.011, 2.082], [1.953, 6.008, 3.511], [0.008, 5.983, 4.99], [0.006, 3.964, 6.366], [2.002, 3.974, 7.778], [1.994, 5.978, 9.184], [0.006, 5.98, 10.613], [3.966, -0.122, 0.756], [6.0, -0.024, 2.112], [5.973, 1.998, 3.494], [3.977, 1.992, 4.91], [3.983, 0.002, 6.341], [5.969, 0.011, 7.777], [5.947, 1.988, 9.222], [3.98, 1.987, 10.611], [3.994, 4.116, 0.717], [6.002, 4.017, 2.1], [6.015, 5.98, 3.554], [3.976, 5.984, 4.912], [3.979, 3.986, 6.336], [5.969, 3.975, 7.777], [5.978, 5.983, 9.191], [3.981, 5.981, 10.611], [0.031, -0.001, 12.047], [2.003, 0.005, 13.435], [1.995, 1.958, 14.85], [0.001, 1.977, 16.291], [0.003, 3.981, 12.029], [2.005, 3.973, 13.44], [2.014, 6.005, 14.82], [-0.007, 5.983, 16.209], [3.955, 0.031, 12.016], [5.969, 0.007, 13.421], [5.981, 1.981, 14.862], [3.99, 1.977, 16.289], [3.984, 3.951, 11.996], [5.968, 3.97, 13.432], [5.958, 5.981, 14.822], [3.994, 5.984, 16.283], [-0.004, -0.048, 17.629], [1.976, 7.934, 18.956], [1.873, 2.015, 20.157], [0.06, 2.009, 21.639], [0.142, 7.954, 22.911], [1.942, 7.93, 24.454], [1.879, 1.994, 25.731], [0.034, 2.028, 27.227], [-0.008, 4.02, 17.597], [1.975, 4.01, 18.899], [2.003, 5.938, 20.304], [0.029, 5.952, 21.637], [0.034, 3.996, 23.016], [1.958, 4.02, 24.462], [1.964, 5.973, 25.874], [0.139, 5.969, 27.346], [3.996, 7.965, 17.674], [6.003, 7.945, 18.987], [6.103, 1.989, 20.264], [3.935, 2.007, 21.642], [3.835, 7.861, 23.056], [6.016, 0.069, 24.354], [6.108, 2.123, 25.826], [3.968, 2.021, 27.232], [3.999, 3.981, 17.642], [6.003, 3.999, 18.969], [5.975, 5.968, 20.356], [3.961, 5.942, 21.701], [3.968, 4.068, 23.16], [6.026, 3.931, 24.359], [5.984, 5.875, 25.986], [3.832, 5.964, 27.362], [0.027, 0.008, 28.586], [1.951, 7.972, 30.003], [1.879, 1.986, 31.3], [-0.017, 1.986, 32.678], [0.055, 3.998, 28.635], [1.952, 3.997, 30.059], [1.961, 5.997, 31.377], [-0.003, 5.995, 32.715], [3.958, 7.889, 28.715], [6.018, 7.94, 29.947], [6.091, 1.989, 31.223], [4.002, 1.985, 32.703], [3.935, 4.081, 28.765], [6.019, 4.03, 29.968], [6.01, 5.994, 31.357], [3.986, 5.997, 32.679]]}, "run_times": ["r²SCAN+rVV10 relaxation of a strained layer in VASP, 2 runs (32 atoms): 866 to 1,800 s each on 16 vCPUs (AMD EPYC, Intel Xeon).", "r²SCAN and HSE06 levels of a strained layer in VASP, 2 runs (32 atoms): 444 to 2,847 s each on 16 vCPUs (AMD EPYC, Intel Xeon).", "r²SCAN levels of a strained layer, without and with spin–orbit coupling, in VASP, 2 runs (32 atoms): 379 to 1,308 s each on 16 vCPUs (AMD EPYC).", "r²SCAN relaxation of the superlattice in VASP (96 atoms): 1,066 s on 60 vCPUs (AMD EPYC)."]}